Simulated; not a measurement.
{"formula": "Ag3P11", "space_group": "Cm", "property": "spin–orbit splittings at the band edges", "method": {"name": "r²SCAN with spin–orbit coupling", "program": "dft", "known_error": "In our tests on 11 semiconductors with no atom heavier than tellurium, r²SCAN's split-off energies were typically 5% under the measured ones (in Carrier and Wei, arXiv:cond-mat/0403409), while its gaps are usually too narrow, and its spin splittings have had only one test against measurement (Sakano et al., arXiv:1205.3005)."}, "notes": ["The bands, and so the gap, were made self-consistent with spin–orbit coupling, with no atom moved.", "Coordinates of k are in the reciprocal axes of the conventional cell."], "values": {"r²SCAN_gap_without_the_coupling_eV": 0.96, "r²SCAN_gap_with_the_coupling_eV": 0.96, "valence_top_at": "near k = (0.01, 0, 0)", "conduction_bottom_at": "near k = (0.37, 0.32, −0.38)", "valence_spin_splitting_meV": 1, "valence_spin_splitting_coefficient_α_eV_Å": 0.08, "conduction_spin_splitting_meV": 2}, "structure": {"cell": {"a": 13.048, "b": 7.585, "c": 6.637, "beta": 118.92}, "sites": [["Ag", "2a", 0, 0, 0], ["Ag", "2a", 0.2929, 0, 0.027], ["Ag", "2a", 0.5896, 0, 0.7993], ["P", "2a", 0.0839, 0, 0.7258], ["P", "2a", 0.4926, 0, 0.0499], ["P", "2a", 0.811, 0, 0.0413], ["P", "4b", 0.0217, 0.2443, 0.5283], ["P", "4b", 0.081, 0.2711, 0.2634], ["P", "4b", 0.2635, 0.3506, 0.4993], ["P", "4b", 0.334, 0.2774, 0.2689]], "relaxed_in": "r²SCAN", "starting_structure": "a measured one from the Crystallography Open Database"}, "ground_state": {"method": "r²SCAN", "program": "dft", "energy_above_hull_meV_per_atom": 0, "magnetic_order": "none"}, "notes_on_the_results": {"notes": ["Without the coupling, neither edge is a threefold level that lies clear of the other bands, so no split-off energy is given.", "Spins at the valence edge: the band's two branches lie within 1 meV of each other. Near Γ they part by 2αk, with a linear coefficient α of 0.08 eV Å along [1 0 0] and next to nothing across it. The spins keep mostly to one axis, along [0 1 0]. Their component along it makes up 92% of their squared length, with each direction of k weighted by its splitting squared.", "Spins at the conduction edge: the band's two branches lie 2.0 meV apart. The edge lies 0.192 Å⁻¹ from the zone-boundary point k = (0.5, 0.5, −0.5), where time reversal makes them meet, and 79 meV lower than the band there. That is more than the splitting, so the edge has been moved by something else, and no Rashba coefficient describes it.", "The remaining notes are on the crystal's structure and ground state.", "At its size, the gap in r²SCAN is typically 20 to 40% too narrow, by our tests, and can be under half the real one."]}, "run_times": {"this_property": ["r²SCAN+SOC single point with band energies (14 atoms, 48 k-points, with a search for the band edges): 8.4 min on 16 vCPUs (AMD EPYC)."]}}